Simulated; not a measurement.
{"property": "binding of a point defect to a dislocation", "host": "AlAs", "host_structure": "zinc-blende", "dislocation": "perfect 60° dislocation", "burgers_vector": "1/2⟨110⟩, 4.02 Å long", "line": "⟨110⟩", "glide_plane": "{111}", "core": "Al core", "form": "glide set, with a 5/7 ring and a single period (rings as seen along the line)", "defect": "As vacancy", "series": ["Substitutes for As, and its vacancy, at the perfect 60° dislocation (Al core) in AlAs, by defect", "As vacancy at the dislocations of AlAs, by dislocation"], "definition": "The defect's energy in the perfect crystal less that at its best place found at the core, each over the same cell without it, so that a positive value means attraction. The defect is defined by the atoms added and removed, and may take any shape. The main value has the Fermi level at the middle of each method's own gap, and on each side the charge that HSE06 makes stable there, among those found. The cores' own bands keep their filling.", "cell": "A periodic cell of 576 atoms, 16.1 Å long along the line, has two straight dislocations of opposite sign. Each lies 20 Å from the nearest other, and the cell was strained to cancel its mean stress, except along the line. They were begun undissociated, and the cell is too small for widely split partials. The two cores are chemically unlike, and can carry opposite charges, which shifts each one's electrostatic potential. One dislocation takes the defect.", "method": "Plane-wave PAW DFT in our DFT code, at 0 K, with no vibrations or spin–orbit coupling. Every run has a cutoff of 330 eV (the middle of its fade, and below the program's default for many elements), with our DFT code's larger frozen core for As, and Gaussian smearing of 0.01 eV. r²SCAN relaxed the structures, at its own lattice. The values in HSE06 and a dielectric-dependent r²SCAN hybrid (12.1% exact exchange, which is 1/ε∞ in r²SCAN) are single points on those. Each supercell's energy follows our DFT code's search for lower electronic states, magnetic ones included. The reference is a perfect supercell of 576 atoms with the same length along the line. Forces are under 0.02 eV/Å, at the k-point (¼, ¼, ¼). Charged cells have Kumagai and Oba's correction, with r²SCAN's static permittivity (a mean of 10.3), and the two cells are aligned by the potential at the atoms farthest from the cores. A charge counts only where our own test finds its carriers bound to the defect, and not spread through the cell or along a core. A carrier that only a hybrid's own relaxation would trap is missed.", "search": "At the core the learned potential PET-MAD made 57 relaxations, from unlike sites and from random leaps. At each charge of the main search another learned potential relaxed 37 starts. In 188 more in all, a neighbour had filled the vacancy. DFT relaxed 34 structures: the lowest of those and some sites picked for their strain or bonding, and at other charges its own lowest and some with a bond opened. The perfect crystal was searched likewise, with 27 in DFT.", "known_errors": "This kind of calculation missed its small check against measurements. In Si, r²SCAN binds neutral O 44% and neutral B 90% more strongly than measured, and neutral Au 53% more weakly, though measurements average over sites. A weaker check of sites, mostly against images of nitride alloys, passed with 9 of 10: in eight cases in GaN, AlN and diamond (four from one experiment) r²SCAN puts the solute on the observed side of the core, as its size alone would, and in GaN it picks the dislocation that gathers more Al, but not the one that gathers more Mg. Binding energies in other hosts, and the charge levels, are unchecked. In 15 repeats, a cell with 1.8 times the atoms changed r²SCAN's binding by 0.025 eV (3%) on average, and by up to 0.08 eV (20%) for a charged dopant in GaAs. In 5, a longer line changed it by 0.016 eV (1%) on average. In 29 random cases, two searches from different seeds, one twice as wide and neither with exchanges of atoms, gave main values within 0.05 eV in 25. For a vacancy and an interstitial in SiC they differed by 0.6 and 0.7 eV (19 and 66%). In 6 cases the energy at some charge differed by over 0.1 eV, so the other charges and the levels are less sure. On 67 bindings in 14 semiconductors, r²SCAN in VASP differed by 0.024 eV (2%) on average, and at most by 0.18 eV (43%), for Cu in InP. That leaves out five in which VASP ended in another spin state, and those in which it gave no value. In 58 tests of r²SCAN, PBEsol and RPBE on small cells, these settings gave forces within 0.5% of those at 600 eV with the default cores.", "doubts": ["A charged defect's binding here includes the electrostatic potential of a charged line, which depends on the distance to the other core, and in a real crystal on its screening."], "charge": {"at_the_core": -1, "in_the_perfect_crystal": 1}, "binding_energy_eV": {"r²SCAN": 2.23, "HSE06": 2.12, "dielectric-dependent r²SCAN hybrid": 2.09}, "agreement": "All find attraction. They span 0.14 eV, or 7% of their mean size.", "by_charge": {"+3": {"r²SCAN at the core": "leaves holes in a band", "r²SCAN in the perfect crystal": "4 Al at 3.05–3.06 Å from the defect's middle, 0.0 μB"}, "+2": {"r²SCAN at the core": "not calculated", "r²SCAN in the perfect crystal": "4 Al at 2.73–2.76 Å from the defect's middle, 1.0 μB"}, "+1": {"r²SCAN at the core": "4 Al at 1.44–2.75 Å from the defect's middle, 0.0 μB", "r²SCAN in the perfect crystal": "4 Al at 2.38–2.41 Å from the defect's middle, 0.0 μB", "binding_eV": {"r²SCAN": 1.47, "HSE06": 1.47}}, "0": {"r²SCAN at the core": "3 Al at 0.78–2.19 Å from the defect's middle, 1.0 μB", "r²SCAN in the perfect crystal": "4 Al at 2.18–2.22 Å from the defect's middle, 1.0 μB", "binding_eV": {"r²SCAN": 2.08, "HSE06": 2.06}}, "−1": {"r²SCAN at the core": "4 Al + 1 As at 0.82–2.72 Å from the defect's middle, 0.0 μB", "r²SCAN in the perfect crystal": "4 Al at 2.09 Å from the defect's middle, 0.0 μB", "binding_eV": {"r²SCAN": 2.6, "HSE06": 2.55}}, "−2": {"r²SCAN at the core": "4 Al + 1 As at 0.75–2.73 Å from the defect's middle, 1.0 μB, but not stable while the clean core is neutral, so the core itself may hold these carriers", "r²SCAN in the perfect crystal": "a central Al with 3 Al + 3 As at 2.66–2.94 Å, 1.0 μB, and metastable, as freeing carriers to a band gains 0.21 eV"}, "−3": {"r²SCAN at the core": "3 Al at 0.76–2.26 Å from the defect's middle, 0.0 μB, but not stable while the clean core is neutral, so the core itself may hold these carriers", "r²SCAN in the perfect crystal": "1 Al + 3 As at 1.52–2.27 Å from the defect's middle, 0.0 μB, and metastable, as freeing carriers to a band gains 0.30 eV"}}, "charge_levels": {"about": "Transitions between the charges that count, in eV above the perfect crystal's valence edge, so with no shallow, hydrogen-like ones. HSE06 has only the charges that r²SCAN makes stable, or nearly so, in or near its gap, at the core or in the crystal. The core's are given only within the window in which the clean core stays neutral, as judged by the clean array's bands and by opening or forming a bond to trap two carriers, with like trials of one.", "r²SCAN": {"crystal's_gap": 1.81, "in_the_perfect_crystal": {"+3/+1": 0.08, "+1/−1": 1.09}, "window": [0.4, 1.21], "at_the_core": {"+1/0": 0.51, "0/−1": 0.55}, "binding_eV_with_the_Fermi_level_at_the_window's_ends": [1.47, 2.6]}, "HSE06": {"crystal's_gap": 2.09, "in_the_perfect_crystal": {"+3/+1": 0.34, "+1/−1": 1.26}, "window": [0.43, 1.48], "at_the_core": {"+1/−1": 0.72}, "binding_eV_with_the_Fermi_level_at_the_window's_ends": [1.47, 2.55]}}, "by_place": {"about": "r²SCAN's binding at each unlike place that it relaxed, with the charge +1 there and in the perfect crystal. A vacancy that hopped has no volume here.", "columns": ["x from the core's middle (Å)", "y", "the clean site's volume (% over the crystal's)", "nearest atoms", "binding (eV)"], "rows": [[2.7, -0.1, 0.9, "4 Al at 1.44–2.75 Å from the defect's middle", 1.47], [3.0, -0.2, 0.9, "3 Al at 1.57–2.53 Å from the defect's middle", 1.29], [-0.2, 1.0, null, "1 Al + 1 As at 1.81–1.99 Å from the defect's middle", 1.28], [-0.5, 3.2, -5.9, "3 Al at 1.92–2.06 Å from the defect's middle", 1.17], [-2.2, -0.3, 1.4, "2 Al at 2.10–2.31 Å from the defect's middle", 0.95], [0.0, -3.3, 15.1, "2 Al at 2.11–2.41 Å from the defect's middle", 0.15], [-9.7, 9.5, 0.0, "4 Al at 2.27–2.49 Å from the defect's middle", -0.01, "between the dislocations"]]}, "structures_in_r²SCAN": {"about": "Of the main states. Atoms are given in Å from the middle of the defect, with z along the line, and at the core y normal to {111}. The crystal's nearest neighbours are 2.46 Å apart.", "clean_core": {"period_ang": 4.02, "in_8.03_ang_of_line": {"rings_of_3_4_5_or_7_atoms": {"5": 2, "7": 6}, "atoms_without_their_four_usual_neighbours": {"Al bonded to 1 Al and 2 As": 2, "Al bonded to 1 Al and 3 As": 2}}, "shortest_and_longest_bonds_ang": {"Al–As": [2.38, 2.64], "Al–Al": [2.53, 2.53]}, "least_and_greatest_bond_angle_deg": [92, 141]}, "at_the_core": {"ang_from_the_core's_middle": 2.0, "side": "the extra half-plane's (compressed)", "clean_site's_Voronoi_volume_percent_over_the_crystal's": 0.9, "clean_site's_neighbours": {"Al": 4}, "electron's_potential_energy_at_the_clean_site_over_the_far_atoms'_eV": -0.14, "nearest_atoms": "4 Al + 1 As at 0.82–2.72 Å from the defect's middle", "ang_off_its_site": 1.58, "host_atoms_that_moved_over_0.3_bonds": 2, "moment_added_to_the_cell_muB": 0.0, "charge_correction_eV": 0.06, "atoms": ["Al 0.66 -0.31 -0.36", "Al -1.65 0.36 0.77", "Al 0.76 0.42 2.20", "Al -1.57 0.27 -2.08", "As 0.94 2.31 -1.10", "Al 0.42 -2.98 0.02", "Al 3.33 0.20 0.69", "As 0.73 -0.74 -3.31", "Al -0.07 3.53 0.79", "As -2.31 2.69 0.97", "As 0.93 2.75 2.83", "As -3.76 -0.75 1.48", "As -2.02 -3.93 -0.12"]}, "in_the_perfect_crystal": {"nearest_atoms": "4 Al at 2.38–2.41 Å from the defect's middle", "ang_off_its_site": 0.0, "host_atoms_that_moved_over_0.3_bonds": 0, "moment_added_to_the_cell_muB": 0.0, "charge_correction_eV": 0.08, "atoms": ["Al 0.00 -2.37 0.00", "Al 2.25 0.79 0.00", "Al -1.13 0.80 -1.97", "Al -1.13 0.80 1.97", "As 2.28 3.25 0.00", "As -2.30 -3.23 0.00", "As 1.15 -3.23 1.99", "As 3.43 -0.01 1.99", "As 1.15 -3.23 -1.99", "As 3.43 -0.01 -2.00", "As -1.14 3.25 -1.98", "As -3.44 -0.01 -1.98", "As -1.14 3.25 1.98", "As -3.45 -0.01 1.98", "As 0.01 -0.01 -3.99", "As 0.01 -0.01 3.99"]}}, "run_times": ["r²SCAN relaxation of the host alone in the dipole's cell, with a search for lower electronic states, in our DFT code (576 atoms): 31 s on one H100.", "a search of a defect's sites and shapes, with the learned potential PET-MAD, 2 runs (576 atoms): 192 to 388 s each on 16 vCPUs (AMD EPYC 9755, Intel Xeon).", "r²SCAN relaxation of the defect in the dipole's cell, with a search for lower electronic states, in our DFT code, 34 runs (575 atoms): 32 to 228 s each on one H100.", "relaxations with a learned potential, and not DFT, 23 runs (575 atoms): 5 to 12 s each on one shared H100.", "HSE06 single point of the defect in the dipole's cell, with a search for lower electronic states, in our DFT code, 5 runs (575 atoms): 48 to 56 s each on one H100.", "HSE06 single point of the host alone in the dipole's cell, with a search for lower electronic states, in our DFT code (576 atoms): 49 s on one H100.", "r²SCAN relaxation of carriers that the clean core traps, in the dipole's cell, with a search for lower electronic states, in our DFT code, 6 runs (576 atoms): 59 to 169 s each on one H100.", "HSE06 single point of carriers that the clean core traps, in the dipole's cell, with a search for lower electronic states, in our DFT code, 3 runs (576 atoms): 52 to 53 s each on one H100.", "r²SCAN relaxation of the host after the guest has left, in the dipole's cell, with a search for lower electronic states, in our DFT code, 2 runs (576 atoms): 34 s each on one H100.", "dielectric-dependent r²SCAN hybrid single point of the defect in the dipole's cell, with a search for lower electronic states, in our DFT code (575 atoms): 68 s on one H100.", "dielectric-dependent r²SCAN hybrid single point of the host alone in the dipole's cell, with a search for lower electronic states, in our DFT code (576 atoms): 70 s on one H100.", "r²SCAN relaxation of the host alone in the perfect supercell, with a search for lower electronic states, in our DFT code (576 atoms): 24 s on one H100.", "r²SCAN relaxation of the defect in the perfect supercell, with a search for lower electronic states, in our DFT code, 27 runs (575 atoms): 25 to 90 s each on one H100.", "HSE06 single point of the defect in the perfect supercell, with a search for lower electronic states, in our DFT code, 7 runs (575 atoms): 46 to 59 s each on one H100.", "HSE06 single point of the host alone in the perfect supercell, with a search for lower electronic states, in our DFT code (576 atoms): 50 s on one H100.", "dielectric-dependent r²SCAN hybrid single point of the defect in the perfect supercell, with a search for lower electronic states, in our DFT code (575 atoms): 68 s on one H100.", "dielectric-dependent r²SCAN hybrid single point of the host alone in the perfect supercell, with a search for lower electronic states, in our DFT code (576 atoms): 72 s on one H100."]}